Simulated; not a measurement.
{"formula": "MgFe6Ge6", "space_group": "P6/mmm", "property": "optical response and colour of a metal", "method": {"name": "r²SCAN", "program": "dft", "known_error": "In our tests on 21 metals, its reflectance near 633 nm missed the measured one by 4 percentage points in the median, but by 19 to 28 in copper, TiN and AuAl₂, and in an earlier test by 38 in VN."}, "notes": ["The spectrum is that of independent particles, without local fields or spin–orbit coupling. The free electrons' damping isn't calculated, but taken as 0.1 eV. The transitions between bands are smeared by 0.1 eV, and their lifetimes, which would smooth peaks and dips, are left out.", "A reflectance is a flat surface's at normal incidence, and the colour is that of its mirror reflection in daylight. They and ε are means over polarisations. The film is free-standing and has that mean ε, and the sunlight is AM1.5G. The sphere is far smaller than the wavelength, and a value for a range is a mean over photon energy. The dip is the lowest clear local minimum from 390 to 750 nm, and its place is only rough.", "These are the figures of the magnetic order that is given, and can change much with that order. The plasma energy and colour can be far off if the moments are false.", "The lowest plasmon is taken as the first energy at which ε₁ rises through zero with an ε₂ under 2, or under 5 if that zero is sharp. The strongest peak of energy loss can lie far higher. Over 8 eV ε₁ often grazes zero, so the plasmon can be many eV wide, and another zero could have counted. Its energy hasn't been tested against measurement.", "The remaining notes are on the crystal's structure and ground state.", "r²SCAN puts the magnetic metals Cr, Fe and Co too low in energy beside many of their compounds, so one that has been made can seem unstable, most of all where that element is among its competing phases.", "r²SCAN can give a metal moments that are too large, or that the real one lacks, and can choose the wrong order."], "values": {"unscreened_plasma_energy_of_free_electrons_eV": 1.9, "least_unscreened_plasma_energy_over_polarisations_eV": 1.83, "polarisation_of_plasmon_and_onset": "none, as they are those of the mean ε", "lowest_plasmon_eV": 18.32, "interband_onset_eV": null, "reflectance_percent": {"450 nm": 48, "550 nm": 49, "633 nm": 53, "650 nm": 53}, "permittivity_at_633_nm": {"ε1": 3.5, "ε2": 22}, "dip_in_reflectance": {"wavelength_nm": 480, "reflectance_percent": 47}, "interband_ε2": {"0.5 eV": 64, "0.75 eV": 49, "1 eV": 35, "1.25 eV": 33, "1.5 eV": 28, "2 eV": 21, "3 eV": 18, "5 eV": 12}, "colour_CIELAB": {"L*": 76, "a*": 2, "b*": 3, "C*": 3}, "sunlight_absorbed_by_an_opaque_piece_percent": 45, "daylight_through_a_10_nm_film_percent": 23, "width_of_hyperbolic_range_eV": 0.0, "absorption_of_a_small_sphere_in_water_um2_per_um3": {"400 to 700 nm": 11, "700 to 1350 nm": 4.3}, "mean_interband_ε2_from_800_to_2500_nm": 41}, "structure": {"cell": {"a": 5.065, "c": 8.099}, "sites": [["Mg", "1a", 0, 0, 0], ["Fe", "6i", 0.5, 0, 0.2489], ["Ge", "2c", "1/3", "2/3", 0], ["Ge", "2d", "1/3", "2/3", 0.5], ["Ge", "2e", 0, 0, 0.3407]], "relaxed_in": "r²SCAN", "starting_structure": "a measured one from the Crystallography Open Database"}, "ground_state": {"method": "r²SCAN", "program": "dft", "energy_above_hull_meV_per_atom": 25, "magnetic_order": "antiferromagnetic"}, "notes_on_the_results": {"notes": ["The free electrons' plasma energy is 1.90 eV (1.9 across c and 1.8 along c). The mean ε₁ first rises through zero at 0.15 eV, but with an ε₂ of 156 that is too damped to count as a plasmon. The lowest zero that is sharp, or has little loss, is the plasmon at 18.32 eV.", "The mean ε₂ of the transitions between bands is already over 1 at 0.3 eV, the lowest energy that is looked at, so no onset is given. A clear window, in which it stays under 1 just above the plasmon, is looked for only where the plasmon lies under 5 eV.", "At 633 nm, by axis, ε is 7.7 + 18i across c and −4.9 + 29i along c. Depending on the polarisation, it reflects 48% across c and 63% along c, a contrast of 15 points.", "The absorption of a small sphere of it in water has no strong, clear peak between 0.5 and 5 eV, but rises to 44 μm² per μm³ by 5 eV. The sphere's plasmon needs ε₁ near −3.5 and a small ε₂.", "From 1.81 eV to 2.20 eV, ε₁ is negative for one polarisation and positive for another, and that is the widest of several such stretches. But to count as hyperbolic it has to be larger in size than ε₂ in both, and no such range is 0.05 eV wide. Within that stretch it comes nearest at 1.96 eV, where ε is 7.7 + 18i across c and −4.9 + 29i along c."]}, "run_times": {"this_property": ["r²SCAN single point with independent-particle optics (13 atoms, 600 k-points, 86 empty bands, spin-polarised): 68 min on 16 vCPUs (AMD EPYC)."]}}